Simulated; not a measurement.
{"formula": "EuS", "space_group": "Fm-3m", "property": "relaxed structure and ground state", "method": {"name": "vdW-DF-cx", "program": "VASP 6.6.1", "in_general": "The crystal is relaxed with density functional theory in VASP, a plane-wave PAW code, using vdW-DF-cx, a nonlocal van der Waals functional, with spin. DFT starts from a learned potential's guess (PET-MAD or PET-OMat) where that lies near the starting structure, and from the starting structure too where the guess goes far. A few collinear magnetic orders are tried wherever a moment survives, and the relaxation keeps the starting symmetry unless such an order lowers it. All this is at 0 K, for perfectly ordered crystals, without zero-point energy, spin–orbit coupling or a Hubbard U. VASP gives the energies, forces and stresses, and our own optimiser moves the atoms and the cell, with the stress corrected for the finite cutoff.", "caveats": ["The ground state's runs didn't search the filling of the open d or f shell, so a state of lower energy, perhaps with a gap, may have been missed."]}, "caution": "Some of these results are doubtful; see the notes after them.", "structure": {"cell": {"a": 5.753}, "sites": [["Eu", "4a", 0, 0, 0], ["S", "4b", 0.5, 0.5, 0.5]], "relaxed_in": "vdW-DF-cx", "starting_structure": "a measured one from the Crystallography Open Database", "before_relaxation": {"space_group": "Fm-3m", "cell": {"a": 5.969}, "sites": [["Eu", "4a", 0, 0, 0], ["S", "4b", 0.5, 0.5, 0.5]]}}, "values": {"volume_Å3_per_atom": 23.8, "density_g_per_cm3": 6.42, "formation_energy_eV_per_atom": -2.311, "band_gap_eV": 0.0, "magnetic_order": "ferromagnetic", "net_spin_moment_μB_per_formula_unit": 6.94, "largest_atomic_spin_moment_μB": 6.67}, "measured": ["Measured at an unlisted temperature: a = 5.969 Å (Nowacki, Zeitschrift für Kristallographie, 1938; COD 8104348). Cells that old were often given in kX units, and so may be 0.2% too short. The relaxed volume is 10.5% smaller."], "notes_on_the_results": {"notes": ["Relaxed EuS: space group Fm-3m, 2 atoms in the primitive cell, 23.80 Å³ per atom, 6.42 g/cm³", "Neighbours: Eu has 6 S at 2.88 Å [EuS₆ octahedron]. S has 6 Eu at 2.88 Å.", "Formation energy: −2.311 eV per atom, from bcc Eu (space group Im-3m, antiferromagnetic in vdW-DF-cx) and orthorhombic S₈ (space group Fddd).", "Magnetism: ferromagnetic, with a net moment of 6.94 μB per formula unit (μ₀M = 1.699 T). The pairs that S bridges at over 140° are Eu–S–Eu at 5.75 Å (180°). The moments within atomic spheres, whose radii are about 0.4 of each atom's shortest bond and so grow with it, are Eu 6.67, S −0.06 μB.", "This is the lowest state found from five collinear starts. On the structure relaxed from parallel spins, rougher runs with fewer k-points give the states these energies in meV per Eu, by the share of Eu–Eu pairs that are opposed: parallel, 0; 1/3 at 4.07 Å and 1/3 at 5.75 Å, +15.4; 2/3 at 4.07 Å and none at 5.75 Å, +25; half at 4.07 Å and all at 5.75 Å, +33. With each relaxed and with the full k-points, the best other state of short period lies 24 meV per Eu higher. An order that turns over less often, as with two layers up and two down, or unevenly, as with one spin in four, lies closer to parallel spins, at +15.0 meV per Eu with the full k-points, but isn't counted as the best other state. The list leaves out further states, from +35 up.", "Band gap (vdW-DF-cx): none, as the valence and conduction bands overlap, by at least 0.59 eV. The density of states at the Fermi level, averaged over about 0.1 eV, is 0.61 per eV per atom. Its spin polarisation is 79%, in favour of the majority spin. But vdW-DF-cx puts europium's filled 4f states too high, which often closes a gap, and makes what is said of the two spins unreliable. The electrons here nearly fill whole bands, so the real crystal may well be a semiconductor."], "on_the_method": {"caveats": ["The density of states at the Fermi level, averaged over about 0.1 eV, is 0.61 per eV per atom. Its spin polarisation is 79%, in favour of the majority spin. But vdW-DF-cx puts europium's filled 4f states too high, which often closes a gap, and makes what is said of the two spins unreliable."]}}, "run_times": {"this_calculation": ["VASP, vdW-DF-cx single point, 7 runs (spin-polarised): from 17 s (2 atoms, 5×5×5 k-mesh, light settings) to 5.8 min (8 atoms, 864 k-points) on 16 vCPUs, summing to 12 min.", "The learned potential PET-OMat, finite-difference Hessian to precondition DFT's relaxation, 6 runs: from 5 s (2 atoms) to 8 s (8 atoms) on 4 vCPUs (AMD EPYC), summing to 44 s.", "VASP, vdW-DF-cx relaxation, 6 runs (spin-polarised, 3 steps): from 93 s (2 atoms, 13×13×13 k-mesh) to 13 min (8 atoms, 864 k-points) on 16 vCPUs, summing to 26 min.", "VASP, vdW-DF-cx single point with band energies (2 atoms, 3,456 k-points, bands at 96 k-points, spin-polarised): 72 s on 16 vCPUs (Intel Xeon).", "Together these used 11 vCPU-hours."]}}